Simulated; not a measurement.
{"formula": "Ag", "space_group": "P6_3/mmc", "property": "Raman spectrum", "method": {"name": "harmonic modes at Γ, from force constants by perturbation theory in r²SCAN", "program": "The DFT code, with our own scripts for the modes and their symmetries", "known_error": "In our tests on 8 metals, half of 23 measured Raman lines were met within 2.1%, but three were 13 to 15% off."}, "notes": ["The k-points can move a metal's low modes far: in our tests a denser mesh raised one by half in one metal, and made a large imaginary one real in another."], "structure": {"cell": {"a": 2.9, "c": 9.504}, "sites": [["Ag", "2a", 0, 0, 0], ["Ag", "2c", "1/3", "2/3", 0.25]], "relaxed_in": "r²SCAN", "starting_structure": "a calculated one from the Materials Project"}, "values": {"lines_allowed_by_symmetry": 1, "strongest_line_cm-1": null, "strongest_line_percent_of_area": null, "strongest_line_efficiency_1e-9_per_cm_per_sr": null, "total_efficiency_1e-9_per_cm_per_sr": null, "lines": [{"frequency_cm-1": 47, "symmetry": "E2g"}], "optical_modes_by_where_symmetry_allows_them": {"Raman": "E2g", "infrared": "A2u + E1u", "neither Raman nor infrared": "B1g + B2u + E2u"}}, "ground_state": {"method": "r²SCAN", "program": "dft", "energy_above_hull_meV_per_atom": 0, "magnetic_order": "none"}, "notes_on_the_results": {"notes": ["There is no first-order Raman line above 50 cm⁻¹. Weaker scattering by pairs of phonons isn't calculated.", "A separate calculation of its harmonic spectrum, by frozen waves, found no imaginary mode at its own wavevectors."]}, "run_times": {"this_property": ["r²SCAN DFPT Γ-point phonons with their ground state (4 atoms, 3,703 k-points): 3.3 min on 16 vCPUs (AMD EPYC)."]}}